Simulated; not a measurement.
{"formula": "ZnIn5S8", "space_group": "F-43m", "property": "orbital make-up of the electronic states", "method": {"name": "r²SCAN, with Löwdin's projections of the states", "program": "our DFT code", "known_error": "In our tests on 61 crystals, our DFT code and VASP agreed within 0.05 eV on a centre and 1 point on a share nine times in ten, but another choice of orbitals often changes a share by 10 to 60% of itself, and typically moves a centre by 0.1 eV, or by 0.3 for an early metal's d and 0.7 for a metal's p."}, "notes": ["Our DFT code projects the states on free atoms' orbitals, made orthogonal by Löwdin's method, and our own script averages over energy, so counts and shares are approximate.", "A shell's centre is the mean energy of the middle 80% of its filled states, over all its element's atoms, and its marks are the means around their 10% and 90% points. Its count includes its share of the bonds, so a formally empty shell has one too.", "In our tests against measurement (in arXiv:1505.05245 and arXiv:2007.11150), r²SCAN put the d states of Zn and Cd 1.6 to 3.2 eV too high.", "Energies are from the Fermi level, and states are counted down to −17 eV. A shell may have gaps between its marks, so its centre is a mean and needn't be a level. Weight in a distant band can pull a mark far out, and the centre too.", "Densities of states are of both spins, and are converged to about 5%, except beside narrow peaks and in dips. Those at the Fermi level are averaged over about 0.1 eV, so beside a steep edge they take in its tail.", "The rest of the states lies in shells that aren't named, such as most elements' outer s, or in no orbital, as between the atoms. Most metals' empty p shells aren't projected on, so their neighbours' counts and shares take in part of that weight.", "These states are calculated without spin–orbit coupling, which would split In 5p."], "structure": {"cell": {"a": 10.836}, "sites": [["Zn", "4a", 0, 0, 0], ["In", "4c", 0.25, 0.25, 0.25], ["In", "16e", 0.6274, 0.6274, 0.6274], ["S", "16e", 0.3834, 0.3834, 0.3834], ["S", "16e", 0.8716, 0.8716, 0.8716]], "relaxed_in": "r²SCAN", "starting_structure": "a calculated one from the Alexandria database"}, "values": {"filled_shells": {"Zn 3d": {"electrons_per_atom": 10.0, "centre_eV": -8.5, "lower_mark_eV": -8.7, "upper_mark_eV": -7.9}, "In 5s": {"electrons_per_atom": 1.0, "centre_eV": -7.7, "lower_mark_eV": -14.0, "upper_mark_eV": -3.0}, "In 5p": {"electrons_per_atom": 1.5, "centre_eV": null, "lower_mark_eV": null, "upper_mark_eV": -3.7}, "S 3p": {"electrons_per_atom": 4.7, "centre_eV": -4.56, "lower_mark_eV": -7.4, "upper_mark_eV": -2.9}}, "states_at_the_fermi_level_per_eV_per_atom": 0.2, "mean_states_per_eV_per_atom_in_ranges_from_the_fermi_level": {"−1.5 to 0 eV": 0.048, "−0.3 to 0 eV": 0.15, "0 to 0.3 eV": 0.26, "0 to 1.5 eV": 0.41}, "shares_at_the_fermi_level_percent": {"In 5s": 41, "S 3p": 29, "In 5p": 12, "the rest": 18}, "states_at_the_fermi_level_per_eV_per_atom_of_its_element": {"Zn 3d": 0.002, "In 5s": 0.23, "In 5p": 0.07, "S 3p": 0.1}}, "ground_state": {"method": "r²SCAN", "program": "our DFT code", "energy_above_hull_meV_per_atom": 44, "magnetic_order": "none"}, "notes_on_the_results": {"notes": ["Part of In 5p lies far down, among the s bands, which pull its lower mark down to −15.0 eV, and can pull its centre too, which comes out at −7.95 eV, so neither is given as a value.", "Within 1.5 eV of the Fermi level the density of states, per eV and atom and averaged over about 0.1 eV, is highest (0.65) at +0.80 eV. It stays above half of that from +0.33 to +1.33 eV. Unaveraged, it is under 0.002, as in a gap or a very light band, from about −2.59 to −1.29 eV.", "The remaining notes are on the crystal's structure and ground state.", "The ground state's Fermi level lies about 1.4 eV above a gap of about 1.2 eV, with 1 electron between them for every 14 atoms."]}, "run_times": {"this_property": ["Our DFT code, r²SCAN single point with density of states (14 atoms, 6×6×6 k-mesh, 11×11×11 k-mesh for the density of states): 23 s on 16 vCPUs (AMD EPYC)."]}}